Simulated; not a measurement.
{"formula": "PbSnS3", "space_group": "Pnma", "property": "lattice thermal conductivity", "of": {"temperature_K": 300}, "method": {"name": "the phonons' Boltzmann equation with three-phonon, four-phonon and isotope scattering, and wave-like tunnelling between branches, on forces from r²SCAN+rVV10", "program": "The DFT code, phono3py 4.13 and FourPhonon 1.3, with our own scripts for the force constants", "known_error": "In our test of r²SCAN near 300 K on 44 crystals that are bonded in three dimensions, it lay typically 13% above single crystals' measured values and 50% above polycrystals', and one in ten was off by a factor of 2."}, "notes": ["The crystal is taken as perfectly ordered, and any mixing of its elements on one kind of site, as in a solid solution, would usually lower the conductivity, and greatly if their masses differ widely.", "The conductivity is a mean over directions, for the perfect lattice as it is at 0 K, whether or not that survives to this temperature.", "The force constants were fitted to the forces in 70 randomly displaced supercells, with Born charges found by perturbation theory with r²SCAN.", "The strongest bonds set the cubic forces' share, which says little of a loosely held atom.", "The carriers' medians are weighted by the heat that each mode carries, and that of the free path needn't be the product of the other two. These medians follow whichever modes still carry the heat, so more scattering can raise them.", "The carriers' speed along a direction is only its part that way, and the figures that name no direction are of the mean.", "Branches are counted from the lowest at each wavevector.", "The phonons' mesh has 315 wavevectors, and a listed mode's share of the heat is that of all its equivalent wavevectors together. The modes nearest Γ also stand for the longer waves that the mesh misses, so their shares, and those of the lowest frequencies, depend on the mesh.", "Tunnelling between branches is in the conductivity, and is left out of the shares of the heat and of the medians.", "Wavevectors q are in the reciprocal axes of the conventional cell.", "The vibrations are calculated without spin–orbit coupling, which can shift them with such heavy atoms."], "caution": "The crystal's structure or ground state is in some doubt; see the notes after the results.", "structure": {"cell": {"a": 8.783, "b": 3.811, "c": 14.06}, "sites": [["Pb", "4c", -0.0054, 0.25, 0.1729], ["Sn", "4c", 0.1683, 0.25, 0.552], ["S", "4c", 0.0181, 0.25, 0.3947], ["S", "4c", 0.1598, 0.25, 0.9928], ["S", "4c", 0.2852, 0.25, 0.7132]], "relaxed_in": "r²SCAN+rVV10", "starting_structure": "a calculated one from the Materials Project"}, "values": {"conductivity_W_per_m_K": 1.7, "conductivity_by_axis_W_per_m_K": {"a": 0.95, "b": 3.3, "c": 0.97}, "isotopically_pure_conductivity_W_per_m_K": 1.7, "conductivity_in_100_nm_grains_W_per_m_K": 1.3, "conductivity_by_axis_within_one_100_nm_grain_W_per_m_K": {"a": 0.68, "b": 2.5, "c": 0.7}, "frequency_below_which_heat_is_carried_in_100_nm_grains_cm-1": {"50%": 48, "90%": 144}, "percent_of_heat_by_the_lowest_three_branches_in_100_nm_grains": 36, "lattice_thermal_diffusivity_mm2_per_s": 1.1, "isochoric_heat_capacity_MJ_per_m3_K": 1.63, "heat_carriers": {"median_free_path_nm": 20, "median_speed_km_per_s": 1.7, "median_lifetime_ps": 12, "percent_of_heat_capacity_that_carries_half_the_heat": 1.1}, "heat_carriers_along_the_best_direction": {"median_speed_km_per_s": 1.4, "median_lifetime_ps": 9.2, "percent_of_heat_capacity_that_carries_half_the_heat": 1.5}, "heat_carriers_along_the_worst_direction": {"median_speed_km_per_s": 1.2, "median_lifetime_ps": 29, "percent_of_heat_capacity_that_carries_half_the_heat": 0.21}, "frequency_below_which_heat_is_carried_cm-1": {"50%": 32, "90%": 120}, "percent_of_heat_by_frequency_cm-1": {"0 to 20": 25, "20 to 40": 32, "40 to 60": 13, "60 to 80": 8, "80 to 100": 7, "100 to 120": 6, "120 to 140": 2, "140 to 160": 2, "160 to 180": 0, "180 to 200": 1, "over 200": 5}, "percent_of_heat_by_branch": {"1": 21, "2": 16, "3": 13, "4": 2, "5": 5, "6": 1, "7 to 60": 41}, "modes_that_carry_the_most_heat": [{"branch": 3, "at": "q = (0, 1/15, 0)", "equivalent_wavevectors": 2, "frequency_cm-1": 23, "speed_km_per_s": 3.8, "lifetime_ps": 62, "percent_of_heat": 5.3}, {"branch": 1, "at": "q = (1/7, 1/15, 0)", "equivalent_wavevectors": 4, "frequency_cm-1": 14, "speed_km_per_s": 1.9, "lifetime_ps": 71, "percent_of_heat": 2.6}, {"branch": 1, "at": "q = (1/7, 1/15, 1/3)", "equivalent_wavevectors": 8, "frequency_cm-1": 19, "speed_km_per_s": 1.8, "lifetime_ps": 37, "percent_of_heat": 2.6}, {"branch": 1, "at": "q = (0, 1/15, 0)", "equivalent_wavevectors": 2, "frequency_cm-1": 11, "speed_km_per_s": 1.9, "lifetime_ps": 110, "percent_of_heat": 2.3}, {"branch": 2, "at": "q = (1/7, 1/15, 1/3)", "equivalent_wavevectors": 8, "frequency_cm-1": 22, "speed_km_per_s": 1.8, "lifetime_ps": 29, "percent_of_heat": 2.0}, {"branch": 3, "at": "q = (1/7, 1/15, 0)", "equivalent_wavevectors": 4, "frequency_cm-1": 29, "speed_km_per_s": 3.3, "lifetime_ps": 17, "percent_of_heat": 1.9}, {"branch": 3, "at": "q = (1/7, 0, 0)", "equivalent_wavevectors": 2, "frequency_cm-1": 14, "speed_km_per_s": 2.4, "lifetime_ps": 62, "percent_of_heat": 1.9}, {"branch": 2, "at": "q = (1/7, 1/15, 0)", "equivalent_wavevectors": 4, "frequency_cm-1": 14, "speed_km_per_s": 1.7, "lifetime_ps": 60, "percent_of_heat": 1.8}], "heat_capacity_weighted_anharmonic_linewidth_percent_of_frequency": 2.7, "cubic_forces_at_classical_thermal_displacements_percent_of_harmonic": 17, "four_phonon_percent_of_heat_carrying_phonons_scattering": 9, "tunnelling_percent_of_conductivity": 9}, "ground_state": {"method": "r²SCAN+rVV10", "program": "dft", "energy_above_hull_meV_per_atom": 0, "magnetic_order": "none"}, "notes_on_the_results": {"notes": ["The conductivity would be 12% higher without four-phonon scattering, and 2% lower in the relaxation-time approximation.", "Our own correction for the longest sound waves, which phono3py's mesh samples poorly, gives 12% of the conductivity.", "The grains' walls are taken to scatter every phonon. The conductivity in grains includes 0.16 W/(m K) of tunnelling, which was calculated again with the walls' scattering added to the modes' widths. The values by axis within one grain include tunnelling.", "Tunnelling isn't calculated again for the mean values without four-phonon scattering and with one isotope of each element, but is held at 0.16 W/(m K).", "By the fitted force constants, the lowest optical mode at Γ is 31 cm⁻¹, moving the atoms mostly along b, with 58% of its kinetic energy on Pb, 26% on Sn and 16% on S; and the lowest mode of the waves that double the cell, at q = (0, 0, 1/2), is 21 cm⁻¹, moving the atoms mostly along a, with 52% of its kinetic energy on Pb, 28% on Sn and 20% on S. Under 40 cm⁻¹ the fit can be off by tens of cm⁻¹, and can hide a weak instability. A mode can be low because its atoms are heavy, so these shares needn't show which atom is held most loosely.", "A separate calculation of its harmonic spectrum, by frozen waves, found no imaginary mode at its own wavevectors.", "The remaining notes are on the crystal's structure and ground state.", "Learned potentials relaxed some other structures of this formula and put them higher, and DFT didn't calculate them, so one may still be lower.", "Spin–orbit coupling narrows the gap in r²SCAN+rVV10 little, if at all. In our tests on such compounds of Pb, Bi or Po, that gap was typically 20 to 30% narrower than HSE06's, which may itself be too wide."]}, "run_times": {"this_property": ["Drawing of randomly displaced supercells: 2 s on 4 vCPUs (AMD EPYC).", "r²SCAN+rVV10 single point, 74 runs: from 12 s (60 atoms, 5 k-points) to 52 s (100 atoms, 12 k-points) on 16 vCPUs (AMD EPYC), summing to 28 min.", "r²SCAN DFPT permittivity and Born charges with their ground state (20 atoms, 48 k-points, further k-points of its own for the field's response): 2.6 min on 4 vCPUs (AMD EPYC).", "phono3py and FourPhonon, phonon Boltzmann transport with three-phonon scattering and randomly sampled four-phonon processes, after a fit of force constants to given forces (20 atoms, 315 three-phonon q-points): 4.0 min on 16 vCPUs (AMD EPYC).", "Together these used 8.7 vCPU-hours."]}}